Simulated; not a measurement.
{"defect": "interstitial H", "place": "1.0 Å into the Si from interface 1, Si(001) under Si₂N₂O", "stack": "Si₂N₂O on Si(001)", "series": ["interstitial H in a stack of Si₂N₂O on Si(001), by its depth at interface 1, Si(001) under Si₂N₂O"], "model": "The clean cell has 244 atoms and is 11.5 × 11.5 Å in the plane. It repeats 18 Å of Si and 10 Å of amorphous Si₂N₂O, with no vacuum. In the plane the Si has r²SCAN's lattice constant (a = 5.444 Å). The film is one small, fully bonded network of about 2.9 g/cm³, which stands in for the glass. The channel's atoms with one, two and three bonds to O or N number 2, 6 and 1 at interface 1, and 2, 6 and 1 at interface 2. The cell is one of 48 networks that were annealed by switching bonds under a model of springs, with eight H atoms on chosen sorts of site. The learned potential PET-MAD relaxed the lowest, and r²SCAN chose among eight for a low energy, a clean gap, a small field in the channel and a usual density. The first choice broke bonds as it aged, and this is a later one. The cell was aged until 47 anneals and pushes with PET-MAD proposed nothing that r²SCAN put 0.01 eV lower. r²SCAN then relaxed its atoms and its period. A real interface has many local structures, and this is only one.", "method": "Plane-wave PAW DFT in our DFT code, with waves that fade out about a cutoff of 510 eV and end at 561, the one k-point (¼, ¼, ¼) and 0.01 eV of Gaussian smearing. The meta-GGA r²SCAN and the screened hybrid HSE06 each relaxed all the atoms, at a fixed lattice. The learned potential PET-MAD, which knows no charge, relaxed 64 starts near this site and proposed 26 forms. Rough neutral single points, and then the relaxed states' orbitals, suggested which charges could be stable with the Fermi level between about -0.3 and 1.4 eV on HSE06's scale below. No charge past ±4 was tried, nor past ±2 in a cell that differs from the clean one only by an O atom or an added H. r²SCAN relaxed the likeliest forms, and some that were built by rule, with the charge +1, 0 or −1. In each charge that it held, it also relaxed any new form among the lowest two that another learned potential found from those forms and 32 or more distortions. That search had two rounds, whose starts and forms are counted together, repeats included. The second had more and other distortions, and handed up to twice as many forms to r²SCAN. HSE06 relaxed the lowest of them and further starts, with the charge +1, 0 or −1. Each charge's lowest state was then solved again, in every functional, with a free spin and a search for lower electronic states. A charge counts only if it stays at the defect. Its periodic images are removed by this study's own solution of Komsa and Pasquarello's model, with a Gaussian charge and a fitted dipole between layers of calculated permittivity, lined up at the far atoms. As a check, HSE06 relaxed each state again in a cell of twice the area, without that search. A layer's band edges are calculated apart, in the same functional on a k-mesh, and lined up by the potential at its inner atoms. They are the bulk material's, and lack a thin layer's confinement, though a monolayer's are those of the lone sheet. A crystal's have r²SCAN's shift from spin–orbit coupling, which nothing else has, and a glass's lie in the tails of its bands. No energy has vibrations or temperature.", "known_errors": "Against 10 measured levels of dangling bonds at Si and SiC under SiO₂, HSE06 was 0.58 eV off on average (28% of the gap). That failed our check, as it did no better between like cases than predicting no change. On Si its +1/0 levels were on average 0.31 eV too low (28%), and its 0/−1 levels 0.13 eV too high (12%). On SiC those of a C adatom over a second-layer C, which may not be the measured centre, were 2.01 eV too high (62%). Against 46 measured levels of main-group defects in bulk crystals, placed in the middle of such stacks' channels, HSE06 gave a value for 43, and was 0.13 eV off on average (7% of the gap). That missed our marks, but beat predicting no change between like cases. Against 24 measured levels of transition metals placed likewise, HSE06 was 0.18 eV off on average (13% of the gap). That passed our check. Against 9 measured levels in insulators, which are less surely assigned, HSE06 gave a value for 7, and was 0.54 eV off on average (8% of the insulator's calculated gap), mostly too low. That missed our marks, but beat predicting no change between like cases. Against 36 measured valence offsets at insulators, HSE06 was 0.73 eV off on average (36% of their size), mostly too low. That missed our marks, but beat predicting no change between like cases. HSE06's isotropic hyperfine couplings were a median of 22% from 9 measured ones. That missed our marks, but beat predicting no change between like cases. A 4×4 k-mesh moved r²SCAN's formation energies of seven defects by up to 0.03 eV (about 1%) in a stack on Si that is 12 Å wide, and a Si vacancy's by 0.18 eV (about 5%) in one of 11 Å. The search for forms had one round unless the method says two, and it can miss a lower one, above all in a glass. After one round, a harder search put some charge over 0.1 eV lower in r²SCAN in 18 of 70 random defects, by 0.55 eV on average (19% of those formation energies) and up to 1.3. After two, a third round did so in 8 of 50 others, by 0.47 eV on average (23% of those formation energies) and up to 1.0. A state with fewer than two unpaired electrons had our DFT code's light search for lower electronic states, and its standard one lowered none of 180 such states. In 139 defects, VASP's r²SCAN levels on the same structures differed by 0.02 eV on average (0.8% of the first layer's HSE06 gap).", "notes": ["In charge −1 it lies 2.2 Å into the Si from interface 1, Si(001) under Si₂N₂O.", "At a level outside the gap of Si, one of the two charges would in time give its carrier to those bands. It stays at the defect here, since this thin cell's gap is wider or its own atoms hold it."], "conventions": "Edges, levels and orbitals count from each functional's own valence edge of Si, where that layer comes nearest to the defect. A formation energy has the Fermi level there, and exchanges atoms with H₂ molecules. Atoms keep their numbers in the clean stack. The near atoms' places count from the defect's centre, with z across the layers. Each is at its periodic image nearest that, so a bond may cross the cell's edge. An IAO charge is an atom's charge in our DFT code's intrinsic atomic orbitals. A distortion includes any shift of whole layers against each other, which so small a cell can exaggerate.", "band_edges_eV": {"HSE06": {"Si": {"valence": 0.0, "conduction": 1.13}, "amorphous Si₂N₂O": {"valence": -1.5, "conduction": 3.51}}, "HISS": {"Si": {"valence": 0.0, "conduction": 1.41}, "amorphous Si₂N₂O": {"valence": -1.79, "conduction": 4.09}}, "TASK": {"Si": {"valence": 0.0, "conduction": 1.0}, "amorphous Si₂N₂O": {"valence": -1.39, "conduction": 3.91}}, "r²SCAN": {"Si": {"valence": 0.0, "conduction": 0.76}, "amorphous Si₂N₂O": {"valence": -1.14, "conduction": 2.93}}, "G₀W₀ from HSE06, in the bulk crystal, on HSE06's scale, with no like correction to the defect's levels": {"known_error": "G₀W₀'s edges aren't shown to be better than the hybrids'. It has no vertex terms or vibrations, its gap of Si is 1.41 eV, or 26% over the 1.12 measured at room temperature, and a start from r²SCAN made seven crystals' gaps 6 to 15% narrower.", "Si": {"valence": -0.55, "conduction": 0.86}}}, "lowest held charges as the Fermi level rises through the gap of Si": {"HSE06": ["+1"], "HISS": ["+1"], "TASK": ["+1"], "r²SCAN": ["+1"]}, "charge_transition_levels": [{"charges": "+1/0", "against Si": {"over the conduction edge": ["HSE06", "HISS", "TASK", "r²SCAN"]}, "in_HSE06": {"both_charges_can_be_the_lowest": false, "mass_weighted_distortion_angstrom_root_u": 13.0, "note": "The two charges differ in their bonds, so the distortion and any relaxation energy include that rebonding, which may have a barrier.", "from the edges of Si, eV": {"under_conduction": -2.1}, "from the edges of amorphous Si₂N₂O, eV": {"over_valence": 4.73, "under_conduction": 0.28}, "at the fixed atoms of charge 0": {"vertical_level_eV": 0.4}, "eV in a cell of twice the area": 3.13}}, {"charges": "+1/−1", "against Si": {"over the conduction edge": ["HSE06", "HISS", "TASK", "r²SCAN"]}, "in_HSE06": {"both_charges_can_be_the_lowest": true, "mass_weighted_distortion_angstrom_root_u": 12.5, "note": "The two charges differ in their bonds, so the distortion and any relaxation energy include that rebonding, which may have a barrier.", "from the edges of Si, eV": {"under_conduction": -0.91}, "from the edges of amorphous Si₂N₂O, eV": {"over_valence": 3.54, "under_conduction": 1.47}, "eV in a cell of twice the area": 1.99}}, {"charges": "0/−1", "eV": {"HSE06": 0.85, "HISS": 1.21, "TASK": 0.61, "r²SCAN": 0.61}, "against Si": {"in the gap": ["HSE06", "HISS", "TASK", "r²SCAN"]}, "in_HSE06": {"both_charges_can_be_the_lowest": false, "mass_weighted_distortion_angstrom_root_u": 6.2, "note": "The two charges differ in their bonds, so the distortion and any relaxation energy include that rebonding, which may have a barrier.", "from the edges of Si, eV": {"over_valence": 0.85, "under_conduction": 0.28}, "from the edges of amorphous Si₂N₂O, eV": {"over_valence": 2.35, "under_conduction": 2.66}, "at the fixed atoms of charge −1": {"vertical_level_eV": 0.3, "relaxation_energy_eV": 0.55}, "eV in a cell of twice the area": 0.85}}], "charge_states": [{"charge": "+1", "in_HSE06": {"net_spin_moment_mu_B": 0, "atoms": [{"atom": "H245", "bonds_angstrom": {"Si100": 1.49}, "iao_charge": -0.11}, {"atom": "Si100", "bonds_angstrom": {"H245": 1.49, "Si92": 2.333, "Si115": 2.344, "Si93": 2.389}, "bond_angles_degrees": [101.8, 105.6, 106.4, 111.2, 115.6, 115.8], "iao_charge": 0.11, "iao_charge_in_the_clean_stack": -0.09}, {"atom": "Si109", "bonds_angstrom": {"O237": 1.673, "N157": 1.779, "N166": 1.799, "Si105": 2.475}, "bond_angles_degrees": [98.6, 98.9, 106.4, 116.5, 117.2, 119.5], "iao_charge": 1.24, "iao_charge_in_the_clean_stack": 0.96}, {"atom": "N166", "bonds_angstrom": {"Si191": 1.705, "Si210": 1.726, "Si109": 1.799}, "bond_angles_degrees": [111.2, 123.5, 125.3], "iao_charge": -1.1, "iao_charge_in_the_clean_stack": -1.12}, {"atom": "Si185", "bonds_angstrom": {"O220": 1.613, "N140": 1.655, "N146": 1.658, "N167": 1.84}, "bond_angles_degrees": [96.0, 102.4, 110.0, 114.5, 116.0, 118.5], "iao_charge": 1.6, "iao_charge_in_the_clean_stack": 1.58}], "new_bonds_angstrom": {"Si100–H245": 1.49, "Si109–N166": 1.8, "N152–Si209": 2.05, "N167–Si185": 1.84}, "broken_bonds_angstrom": {"Si100–Si109": 3.84, "N166–Si185": 3.44}, "largest_move_of_a_host_atom_angstrom": {"within 5 Å": 1.36, "beyond": 1.59}, "included_correction_for_periodic_images_eV": -0.04, "near_atoms_angstrom": {"Si109": [-0.29, 0.32, 1.08], "Si105": [0.81, -0.52, -0.97], "H245": [-1.81, -0.62, -0.68], "O237": [-0.99, -1.11, 1.61], "N157": [-1.37, 1.74, 0.98], "N166": [0.77, 0.89, 2.41], "Si95": [0.77, 1.21, -2.6], "Si114": [2.86, -0.97, 0.09], "Si100": [-3.15, -0.58, -1.33], "Si110": [-1.21, 3.26, 0.0], "N137": [3.16, 0.07, 1.5], "Si210": [1.45], "Si102": [0.69, 3.22, -1.4], "Si189": [-1.16, -2.45, 2.49], "O227": [2.76, 1.21], "Si191": [-0.02, 0.8, 3.92], "Si92": [-3.13, 1.31, -2.69], "N146": [0.28, -2.96, 3.37], "N140": [-0.01, -0.73, 4.64], "O220": [2.53, -1.39, 3.8], "Si93": [-3.19, -2.68, -2.49], "Si115": [-4.84, -0.25, 0.25], "Si185": [1.11, -1.92, 4.36], "N167": [1.76, -2.56, 5.96]}}, "change of HSE06's formation energy in a cell of twice the area, eV": 0.09, "higher_forms_without_the_electronic_search": {"r²SCAN": [{"net_spin_moment_mu_B": 0, "new_bonds_angstrom": {"Si100–H245": 1.58, "Si109–H245": 1.65}, "broken_bonds_angstrom": {"Si100–Si109": 3.13}}, {"eV_higher": 2.36, "net_spin_moment_mu_B": 0, "new_bonds_angstrom": {"Si93–H245": 1.67, "Si103–H245": 1.65}, "broken_bonds_angstrom": {"Si93–Si103": 3.18}}, {"eV_higher": 2.45, "net_spin_moment_mu_B": 0, "new_bonds_angstrom": {"Si97–H245": 1.7, "Si105–H245": 1.61}, "broken_bonds_angstrom": {"Si97–Si105": 3.21}}, {"eV_higher": 2.5, "net_spin_moment_mu_B": 0, "new_bonds_angstrom": {"Si97–H245": 1.64, "Si104–H245": 1.62}, "broken_bonds_angstrom": {"Si97–Si104": 3.18}}, {"eV_higher": 2.61, "net_spin_moment_mu_B": 0, "new_bonds_angstrom": {"Si85–H245": 1.62, "Si93–H245": 1.6}, "broken_bonds_angstrom": {"Si85–Si93": 3.2}}, {"eV_higher": 2.65, "net_spin_moment_mu_B": 0, "new_bonds_angstrom": {"Si85–H245": 1.61, "Si97–H245": 1.6}, "broken_bonds_angstrom": {"Si85–Si97": 3.19}}]}}, {"charge": "0", "formation_energy_eV": {"HSE06": 1.26, "HISS": 1.21, "r²SCAN": 1.2}, "in_HSE06": {"net_spin_moment_mu_B": 1, "atoms": [{"atom": "H245", "bonds_angstrom": {"Si109": 1.504}, "iao_charge": -0.16}, {"atom": "Si105", "bonds_angstrom": {"Si97": 2.319, "Si114": 2.348, "Si95": 2.367}, "bond_angles_degrees": [110.1, 115.5, 118.4], "iao_charge": -0.1, "iao_charge_in_the_clean_stack": -0.13}, {"atom": "Si109", "bonds_angstrom": {"H245": 1.504, "O237": 1.649, "N157": 1.761, "Si100": 2.355}, "bond_angles_degrees": [98.9, 103.5, 103.6, 115.6, 117.3, 118.0], "iao_charge": 1.07, "iao_charge_in_the_clean_stack": 0.96}], "new_bonds_angstrom": {"Si109–H245": 1.5}, "largest_move_of_a_host_atom_angstrom": {"within 5 Å": 0.55, "beyond": 0.17}, "hirshfeld_spins": {"Si105": 0.42, "Si109": 0.09}, "hyperfine_couplings_MHz": [{"atom": "Si105", "isotope": "Si-29", "isotropic": -216.8, "principal_values": [-333.4, -159.4, -157.6]}, {"atom": "Si109", "isotope": "Si-29", "isotropic": -210.3, "principal_values": [-228.3, -202.1, -200.4]}, {"atom": "Si87", "isotope": "Si-29", "isotropic": -69.2, "principal_values": [-77.2, -66.7, -63.6]}, {"atom": "H245", "isotope": "H-1", "isotropic": 27.3, "principal_values": [13.8, 16.6, 51.3]}], "localised_orbitals": [{"eV": 0.45, "spin": "up", "filling": 1.0, "share_on_the_near_atoms": 0.62, "largest_shares": {"Si105": 0.34, "H245": 0.11, "Si87": 0.06, "Si97": 0.06}}], "included_correction_for_periodic_images_eV": 0.0, "near_atoms_angstrom": {"H245": [0.0, 0.0, 0.0], "Si109": [-1.45, 0.13, 0.37], "Si105": [1.05, -0.89, -1.4], "O237": [-1.7, -1.12, 1.41], "N157": [-1.58, 1.77, 1.0], "Si95": [0.78, 1.1, -2.66], "N166": [0.98, 0.49, 2.87], "Si114": [2.89, -1.05, 0.06], "Si100": [-3.04, -0.45, -1.28], "Si102": [0.65, 3.07, -1.37], "N137": [3.16, 0.01, 1.47], "Si110": [-1.3, 3.25, 0.0], "Si210": [1.31, 2.28], "Si189": [-1.4, -2.43, 2.31], "O227": [2.59, 1.29], "N146": [0.24, -2.58, 2.84], "Si185": [0.99, -1.22, 3.53], "Si97": [0.8, -2.86, -2.59]}}, "change of HSE06's formation energy in a cell of twice the area, eV": -0.01, "higher_forms_without_the_electronic_search": {"HSE06": [{"eV_higher": 0.2, "net_spin_moment_mu_B": 1, "new_bonds_angstrom": {"Si97–H245": 1.62, "Si105–H245": 1.75}, "broken_bonds_angstrom": {"Si97–Si105": 3.34}}, {"eV_higher": 0.37, "net_spin_moment_mu_B": 1, "new_bonds_angstrom": {"Si93–H245": 1.53}, "broken_bonds_angstrom": {"Si90–Si93": 3.18}}], "r²SCAN": [{"eV_higher": 0.15, "net_spin_moment_mu_B": 1, "new_bonds_angstrom": {"Si97–H245": 1.64, "Si105–H245": 1.73}, "broken_bonds_angstrom": {"Si97–Si105": 3.33}}, {"eV_higher": 0.18, "net_spin_moment_mu_B": 1, "new_bonds_angstrom": {"Si105–H245": 1.54}}, {"eV_higher": 0.26, "net_spin_moment_mu_B": 1, "new_bonds_angstrom": {"Si100–H245": 1.73, "Si109–H245": 1.56}, "broken_bonds_angstrom": {"Si100–Si109": 3.17}}, {"eV_higher": 0.34, "net_spin_moment_mu_B": 1, "new_bonds_angstrom": {"Si93–H245": 1.54}, "broken_bonds_angstrom": {"Si90–Si93": 3.1}}, {"eV_higher": 0.37, "net_spin_moment_mu_B": 1, "new_bonds_angstrom": {"Si97–H245": 1.53}, "broken_bonds_angstrom": {"Si87–Si97": 3.24}}, {"eV_higher": 0.6, "net_spin_moment_mu_B": 1, "new_bonds_angstrom": {"Si85–H245": 1.6}}]}}, {"charge": "−1", "formation_energy_eV": {"HSE06": 2.11, "HISS": 2.42, "r²SCAN": 1.81}, "in_HSE06": {"net_spin_moment_mu_B": 0, "atoms": [{"atom": "H245", "bonds_angstrom": {"Si93": 1.601}, "iao_charge": -0.21}, {"atom": "Si90", "bonds_angstrom": {"Si99": 2.357, "Si81": 2.373, "Si79": 2.384}, "bond_angles_degrees": [102.1, 103.9, 104.6], "iao_charge": -0.18, "iao_charge_in_the_clean_stack": 0.0}, {"atom": "Si93", "bonds_angstrom": {"H245": 1.601, "Si85": 2.378, "Si100": 2.395}, "bond_angles_degrees": [84.3, 84.4, 85.0, 112.3, 115.0, 130.0], "iao_charge": 0.1, "iao_charge_in_the_clean_stack": 0.01}], "new_bonds_angstrom": {"Si93–H245": 1.6}, "broken_bonds_angstrom": {"Si90–Si93": 2.7}, "largest_move_of_a_host_atom_angstrom": {"within 5 Å": 0.48, "beyond": 0.1}, "localised_orbitals": [{"eV": 0.35, "spin": "both", "filling": 1.0, "share_on_the_near_atoms": 0.61, "largest_shares": {"Si90": 0.23, "H245": 0.1, "Si93": 0.07, "Si85": 0.05}}], "included_correction_for_periodic_images_eV": 0.06, "near_atoms_angstrom": {"Si109": [-1.31, 0.01, 0.2], "Si105": [0.7, -0.65, -1.05], "N157": [-1.39, 1.67, 0.92], "O237": [-1.59, -1.13, 1.38], "Si95": [0.76, 1.16, -2.62], "Si114": [2.79, -0.98, 0.08], "N166": [1.01, 0.49, 2.87], "H245": [-1.49, -2.63, -1.16], "Si100": [-3.1, -0.41, -1.26], "Si110": [-1.24, -0.03], "Si102": [0.67, 3.16, -1.41], "N137": [3.2, 0.04, 1.49], "Si210": [1.33, 2.29], "Si189": [-1.37, -2.44, 2.28], "O227": [2.23, 2.61, 1.29], "N146": [0.27, -2.6, 2.85], "Si185": [1.02, -1.23, 3.53], "Si93": [-2.76, -2.61, -2.13], "Si85": [-1.16, -2.64, -3.89], "Si103": [-3.24, -4.75, -1.16], "Si99": [4.71, -2.7, -2.65], "Si90": [-4.82, -2.67, -3.88], "Si79": [-5.04, -0.8, -5.34], "Si81": [-5.05, -4.5, -5.38]}}, "change of HSE06's formation energy in a cell of twice the area, eV": -0.01, "higher_forms_without_the_electronic_search": {"r²SCAN": [{"eV_higher": 0.03, "net_spin_moment_mu_B": 0, "new_bonds_angstrom": {"Si105–H245": 1.56}}, {"eV_higher": 0.11, "net_spin_moment_mu_B": 0, "new_bonds_angstrom": {"Si112–H245": 1.52}, "broken_bonds_angstrom": {"Si112–N134": 2.95}}, {"eV_higher": 0.22, "net_spin_moment_mu_B": 0, "new_bonds_angstrom": {"Si109–H245": 1.51}}, {"eV_higher": 0.28, "net_spin_moment_mu_B": 0, "new_bonds_angstrom": {"Si85–H245": 1.61}}]}}], "agreement_of_the_functionals": {"formation_energies_of_one_sign": "3 of 3"}, "run_times": ["r²SCAN relaxation in our DFT code, 30 runs (244 to 245 atoms): 43 to 650 s each on 16 vCPUs (AMD EPYC, AMD EPYC 9755, Intel Xeon).", "search of the defect's forms with the learned potential PET-MAD, 2 runs (245 atoms): 265 to 496 s each on 16 vCPUs (AMD EPYC).", "r²SCAN single point with a search for lower states in our DFT code, 4 runs (244 to 245 atoms): 87 to 203 s each on 16 vCPUs (AMD EPYC, Intel Xeon).", "r²SCAN rough single points on the proposed forms in our DFT code, 7 runs (245 atoms): 53 to 309 s each on 16 vCPUs (AMD EPYC, Intel Xeon).", "relaxations with a learned potential, and not DFT, 6 runs (245 atoms): 8 to 12 s each on one shared H100.", "HSE06 relaxation in our DFT code, 7 runs (244 to 245 atoms): 251 to 1,048 s each on 16 vCPUs (AMD EPYC, Intel Xeon 6975P-C).", "HSE06 single point with a search for lower states in our DFT code, 6 runs (244 to 245 atoms): 364 to 875 s each on 32 vCPUs (AMD EPYC, Intel Xeon).", "HISS single point with a search for lower states in our DFT code, 4 runs (244 to 245 atoms): 365 to 849 s each on 32 vCPUs (AMD EPYC, Intel Xeon).", "TASK single point with a search for lower states in our DFT code, 4 runs (244 to 245 atoms): 93 to 418 s each on 16 vCPUs (AMD EPYC, Intel Xeon, Intel Xeon 6975P-C).", "HSE06 relaxation in our DFT code (488 atoms): 35 s on one H200.", "HSE06 relaxation in our DFT code, 2 runs (489 atoms): 527 to 1,163 s each on 32 vCPUs (AMD EPYC).", "HSE06 relaxation in our DFT code (489 atoms): 58 s on one H100."]}